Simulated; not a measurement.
{"formula": "Ba2CoTeO6", "space_group": "Fm-3m", "property": "infrared spectrum", "method": {"name": "r²SCAN+U (U = 2.3 eV on Co), from the harmonic vibrations at Γ and the Born charges, with those charges from Berry phases, and with the electronic permittivity in HSE06", "program": "dft", "known_error": "In our tests of r²SCAN on 200 measured infrared and Raman lines of 41 crystals, half of the frequencies were within 1.6% and nine in ten within 7%, soft ones worst, but no intensity was compared with a measurement; none of those tests was on a magnet."}, "notes": ["In our tests HSE06's electronic permittivity was 5% below the measured one in MnO, and 7 to 25% below PBEsol+U's in four oxides.", "By symmetry, the optical modes are A1g + Eg + 2T2g, seen in Raman spectra alone; 4T1u, seen in infrared spectra alone; and T1g + T2u, seen in neither.", "Only a few kinds of bond are examined in naming a mode's motion, so it may also stretch others.", "The magnetic order has less symmetry than the atoms, and the modes are averaged over its domains, so any splitting that it causes is left out.", "The lines are at their harmonic, transverse frequencies. Stability away from Γ wasn't calculated. Intensities are areas, averaged over directions and for a mole of the formula as it's written. A relative one has the largest as 100, and is null where symmetry forbids the line. Only the main shares of the kinetic energy are given.", "The values leave out spin–orbit coupling.", "The remaining notes are on the crystal's structure and ground state.", "In our tests on oxides, the gap in r²SCAN with a U missed measured ones by 0.5 eV on average, and was about as often too wide as too narrow.", "r²SCAN+U can choose the wrong magnetic order, or give one to a crystal that really has none."], "caution": "Some of these results are doubtful; see the notes after them.", "values": {"infrared_active_lines": 4, "strongest_line_cm-1": 600, "its_intensity_km_per_mol": 2689, "total_intensity_km_per_mol": 7132, "highest_polar_longitudinal_frequency_cm-1": 696, "lines": [{"frequency_cm-1": 124, "symmetry": "T2g", "relative_intensity": null, "raman_active": true, "kinetic_energy": "Ba 100%"}, {"frequency_cm-1": 129, "symmetry": "T1g", "relative_intensity": null, "raman_active": false, "kinetic_energy": "O 100%"}, {"frequency_cm-1": 144, "symmetry": "T1u", "relative_intensity": 19, "raman_active": false, "kinetic_energy": "Ba 51%, Te 22%"}, {"frequency_cm-1": 196, "symmetry": "T1u", "relative_intensity": 67, "raman_active": false, "kinetic_energy": "Co 72%, O 22%"}, {"frequency_cm-1": 272, "symmetry": "T2u", "relative_intensity": null, "raman_active": false, "kinetic_energy": "O 100%"}, {"frequency_cm-1": 354, "symmetry": "T1u", "relative_intensity": 80, "raman_active": false, "kinetic_energy": "O 57%, Te 40%"}, {"frequency_cm-1": 386, "symmetry": "T2g", "relative_intensity": null, "raman_active": true, "kinetic_energy": "O 100%"}, {"frequency_cm-1": 501, "symmetry": "Eg", "relative_intensity": null, "raman_active": true, "kinetic_energy": "O 100%", "motion": "stretches Te–O"}, {"frequency_cm-1": 600, "symmetry": "T1u", "relative_intensity": 100, "raman_active": false, "kinetic_energy": "O 90%", "motion": "stretches Te–O"}, {"frequency_cm-1": 698, "symmetry": "A1g", "relative_intensity": null, "raman_active": true, "kinetic_energy": "O 100%", "motion": "stretches Te–O"}]}, "structure": {"cell": {"a": 8.155}, "sites": [["Ba", "8c", 0.25, 0.25, 0.25], ["Co", "4a", 0, 0, 0], ["Te", "4b", 0.5, 0.5, 0.5], ["O", "24e", 0.2622, 0, 0]], "relaxed_in": "r²SCAN+U (U = 2.3 eV on Co)", "starting_structure": "a calculated one from the Alexandria database"}, "ground_state": {"method": "r²SCAN+U", "program": "dft", "energy_above_hull_meV_per_atom": 0, "magnetic_order": "antiferromagnetic"}, "notes_on_the_results": {"notes": ["The second strongest line, at 354 cm⁻¹, is 80% as strong as the strongest, so a small error could make them change places.", "The Born charges, as means over directions and each element's atoms, are 2.77 for Ba, 2.76 for Co, 5.10 for Te and −2.23 for O. A line's dipole needn't follow from the mean Born charges, since their principal values run from −3.04 to −1.83 for O. A flat surface's strongest phonon polariton, at which the permittivity is −1, lies at 673 cm⁻¹."]}, "run_times": {"this_property": ["r²SCAN+U finite-difference Γ-point phonons with their ground state (20 atoms, 60 k-points, spin-polarised): 7.0 min on 16 vCPUs (AMD EPYC).", "r²SCAN+U single point with Berry-phase polarisation, 19 runs (20 atoms, 100 k-points, spin-polarised): 12 to 52 s each on 16 vCPUs (AMD EPYC), summing to 11 min.", "HSE06 single point (20 atoms, 18 k-points, spin-polarised): 3.8 min on 16 vCPUs (AMD EPYC).", "HSE06 DFPT permittivity and Born charges with their ground state (20 atoms, 18 k-points, further k-points of its own for the field's response, spin-polarised): 2.6 min on 32 vCPUs (AMD EPYC).", "Together these used 7.1 vCPU-hours."]}}